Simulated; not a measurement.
{"material": "amorphous SiO₂", "defect": "P in place of O", "method": "These results are calculated by density functional theory, in the hybrid HSE06 unless a key names another functional. The film is modelled by 6 periodic cells, with no surface, which were chosen from 12 for a low energy, a wide gap and few dangling bonds. First the learned potential PET-MAD-S 1.6 quenched them from the melt at about 80 K/ps, with springs to keep hot anions from pairing. r²SCAN then aged each by keeping whichever of over 100 local disturbances lowered it, and r²SCAN+rVV10 relaxed it to zero stress. Plain r²SCAN then relaxed its atoms once more. Each site is a random O atom of a cell. The film only relaxes about the defect, and isn't melted or annealed with it, so an impurity that was there during growth may be bonded otherwise. Our plane-wave PAW DFT code relaxed each charge at fixed volume and spin, first in r²SCAN (500 eV) from distorted starts and from the neighbouring charges' structures, and then in HSE06 (450 eV) from the best of those, at the k-point (¼, ¼, ¼), with Γ too for the band edges. Spin–orbit coupling and zero-point motion are left out. Charged cells have Kumagai and Oba's correction, and vertical levels that of Gake et al., both in our own code, with the film's dielectric constants from perturbation theory in r²SCAN, at Γ in one to three of its cells.", "known_error": "In our tests, mostly on vacancies, H and main-group guests in oxides and nitrides, a site's thermodynamic level in HSE06 moved by 0.05 eV in VASP at the same structures (root mean square), by 0.2 in a cell four times as large, and by 0.2 with 60% more starts, which moved a mean of six sites by 0.1. Most hardly moved, and a few by 1 eV or more. Those starts moved HSE06's vertical levels by 0.4 eV, and formation energies in both HSE06 and r²SCAN by 0.2, apart from two sites in Si₃N₄. Where we compared them, HSE06's gaps of such cells lay from about 1.5 eV under measured ones (SiO₂ and AlN) to about 1 over (Nb₂O₅), so whether a level near an edge is in a real film's gap isn't settled.", "check_against_measurements": "In HSE06, eleven vertical levels in amorphous oxides were 0.9 eV from measured absorption, photoemission and detrapping energies (root mean square), which misses our bar of 0.6, though an absorption also has the attraction that these leave out. The error in a change was 1.2 eV, against 2.1 for predicting none. HSE06's thermodynamic levels in two silicate glasses failed against redox potentials in melts: under 80% of pairs were in order, and changes were worse than predicting none. A melt compensates each charge and these cells don't, and the errors follow the defect's charge, by about 1 eV for each unit.", "warnings": ["Some of these results are doubtful; see the notes after them."], "definitions": "A level is the Fermi level at which two relaxed charges are equal in energy, whatever barrier lies between them. A vertical level keeps the atoms of its first charge, and has no attraction between electron and hole. Each method's edges are its own highest filled and lowest empty levels of the same cell with nothing added. They can be tail states, and they and the film's own traps can lie on the miscoordinated atoms that a fast quench leaves. U is the level at which a charge gains an electron less that at which it loses one. It is given only at sites where every carrier is on or beside the defect, so its mean needn't be the difference of the mean levels. A carrier counts as spread if under about half of it lies in a sphere of 15 atoms' volume. So small a cell can't hold a shallow, hydrogen-like state. A state with no unpaired electron is spin-restricted. Each method has its own state of each charge, which is the lowest that it found, except that one with a spread carrier has to be 0.7 eV lower to count, and one with a carrier trapped elsewhere 0.5 eV. Charges that weren't tried can be lower, as the film itself can trap further carriers. A bond is any contact within 0.45 Å of the covalent radii's sum that no third atom bridges at over 80°. Formation energies have the Fermi level at the method's own valence edge, and exchange atoms with black P and O₂ molecules. They leave out what the glass itself gained, where undoing the defect shows a gain. An atom's spin or share is that in its Voronoi cell.", "charges_tried": ["+1", "0", "−1"], "site": "6 of 6", "place_angstrom": [11.4, 1.51, 8.77], "bonds_of_the_O_that_was_there_in_r2scan": "Si at 1.61, Si at 1.61 Å", "the_host_cells_atoms_by_number_of_bonds_in_r2scan": {"O": {"2": 72}, "Si": {"4": 36}}, "structure_before_relaxing_made_from_the_r2scan_host": {"lattice_angstrom": [[11.895, -0.315, -0.535], [-0.315, 11.763, -0.245], [-0.535, -0.245, 11.568]], "positions_angstrom": {"O1": [7.01, 2.31, 7.44], "O2": [3.79, 7.68, 5.48], "O3": [6.27, 6.72, 5.61], "O4": [5.13, 6.77, 0.76], "O5": [3.93, 9.84, 2.13], "O6": [6.2, 2.15, 0.77], "O7": [4.77, 0.91, 2.58], "O8": [8.99, 0.63, 6.83], "O9": [10.83, 5.07, 5.82], "O10": [4.18, 3.23, 3.4], "O11": [0.66, 2.2, 5.0], "O12": [10.05, 10.08, 6.47], "O13": [0.04, 6.63, 8.41], "O14": [2.13, 10.5, 0.28], "O15": [8.41, 5.44, 6.81], "O16": [2.08, 1.24, 6.97], "O17": [3.14, 10.77, 6.29], "O18": [2.69, 3.73, 0.5], "O19": [10.22, 3.77, 8.01], "O20": [8.09, 3.7, -0.16], "O21": [11.34, 9.87, 0.41], "O22": [8.19, 1.07, -0.55], "O23": [7.39, 6.51, 1.95], "O24": [7.14, 1.1, 5.07], "O25": [2.71, 5.65, 10.67], "O26": [1.07, 5.8, 0.58], "O27": [11.13, 7.71, 5.82], "O28": [10.66, 0.18, 4.89], "O29": [2.34, 1.82, 2.39], "O30": [4.39, 5.68, 4.0], "O31": [10.57, 6.44, 10.13], "O32": [2.72, 7.92, 7.86], "O33": [10.15, 0.17, 10.63], "O34": [3.76, 1.35, 0.21], "O35": [8.92, 3.07, 5.81], "O36": [5.31, 3.92, 5.64], "O37": [3.78, 5.61, 7.1], "O38": [8.96, 4.37, 2.26], "O39": [5.44, 11.28, 0.52], "O40": [9.53, -0.34, 1.28], "O41": [0.64, 4.11, 9.96], "O42": [2.88, 8.02, 0.55], "O43": [6.59, 4.36, 3.34], "O44": [10.07, 8.13, 8.19], "O45": [5.7, 10.63, 5.77], "O46": [10.46, 4.79, 0.2], "O47": [4.04, 7.93, 10.1], "O48": [5.84, 2.22, 9.77], "O49": [2.49, 10.02, 9.41], "O50": [0.55, 3.34, 7.46], "O51": [8.44, 6.0, 4.28], "O52": [2.68, 3.6, 5.96], "O53": [6.37, 9.0, 1.28], "O54": [4.45, 3.1, 7.88], "O55": [3.46, 1.0, 4.77], "O56": [0.42, 8.62, 10.13], "O57": [10.0, 2.28, 0.91], "O58": [5.52, 7.82, 3.32], "O59": [1.1, 1.72, 0.12], "O60": [11.25, 7.17, 1.14], "O61": [8.12, 10.59, 4.76], "O62": [6.15, 10.86, 3.13], "O63": [8.51, 7.96, 6.07], "O64": [1.36, 9.08, 2.39], "O65": [5.13, 0.51, 7.88], "O66": [4.7, 9.65, 8.07], "O67": [0.16, 11.23, 9.79], "O68": [-0.16, 0.5, 3.05], "O69": [0.94, 11.39, 4.85], "O70": [10.65, 9.41, 2.6], "O71": [1.41, 6.48, 6.14], "Si72": [6.69, 2.12, 11.11], "Si73": [2.58, 0.16, 5.86], "Si74": [11.22, 7.31, 8.96], "Si75": [-0.22, 8.99, 2.05], "Si76": [2.59, 9.38, 1.37], "Si77": [11.45, 6.03, 0.0], "Si78": [4.05, 4.07, 6.67], "Si79": [5.48, 10.26, 1.8], "Si80": [9.93, 8.48, 6.62], "Si81": [5.12, 0.99, 1.01], "Si82": [1.14, 10.05, 10.3], "Si83": [6.65, 11.24, 4.6], "Si84": [9.39, 3.79, 0.82], "Si85": [8.01, 1.81, 6.27], "Si86": [10.57, 10.74, 1.59], "Si87": [7.88, 6.53, 5.71], "Si88": [9.61, 0.86, 0.18], "Si89": [4.62, 10.83, 6.95], "Si90": [1.51, 4.69, 11.2], "Si91": [9.32, 11.23, 5.64], "Si92": [5.01, 7.03, 4.63], "Si93": [6.11, 7.49, 1.82], "Si94": [2.91, 6.91, 6.63], "Si95": [7.85, 5.31, 2.94], "Si96": [2.47, 2.16, 0.8], "Si97": [-0.25, 3.35, 8.85], "Si98": [0.13, 0.71, 4.62], "Si99": [1.46, 2.62, 6.36], "Si100": [9.59, 4.33, 6.61], "Si101": [5.17, 4.27, 4.07], "Si102": [5.61, 2.02, 8.21], "Si103": [-0.3, 0.79, 10.53], "Si104": [3.52, 8.88, 8.88], "Si105": [3.64, 1.73, 3.36], "Si106": [3.45, 6.96, 11.27], "Si107": [-0.07, 6.61, 6.78], "P108": [11.4, 1.51, 8.77]}}, "gap_in_hse06_ev": 7.48, "gap_in_r2scan_ev": 6.37, "levels": [{"charges": "+1/0", "above_valence_edge_in_hse06_ev": 2.22, "below_conduction_edge_in_hse06_ev": 5.26, "above_valence_edge_in_r2scan_ev": 1.29}, {"charges": "0/−1", "above_valence_edge_in_hse06_ev": 5.03, "below_conduction_edge_in_hse06_ev": 2.46, "above_valence_edge_in_r2scan_ev": 4.16}], "vertical_levels": [{"from_charge": "+1", "to_charge": "0", "above_valence_edge_in_hse06_ev": 4.55, "below_conduction_edge_in_hse06_ev": 2.93}, {"from_charge": "0", "to_charge": "+1", "above_valence_edge_in_hse06_ev": 1.12, "below_conduction_edge_in_hse06_ev": 6.36}, {"from_charge": "0", "to_charge": "−1", "above_valence_edge_in_hse06_ev": 6.06, "below_conduction_edge_in_hse06_ev": 1.43}, {"from_charge": "−1", "to_charge": "0", "above_valence_edge_in_hse06_ev": 4.01, "below_conduction_edge_in_hse06_ev": 3.47}], "u_by_charge_in_hse06_ev": {"0": 2.8}, "states_in_hse06": [{"charge": "+1", "unpaired_electrons": 0, "carriers": "on or beside the defect", "lowest_of_the_charges_tried_at_fermi_levels": "below 2.22 eV", "formation_energy_in_r2scan_ev": 5.3, "correction_included_in_hse06_ev": 0.51, "bonds_of_the_added_P": "O at 2.05, Si at 2.30, Si at 2.31 Å", "other_minima": [{"uncorrected_energy_over_this_in_hse06_ev": 0.16, "unpaired_electrons": 2}], "unpaired_electrons_tried_in_either_method": [0, 2], "starts": {"HSE06": 2, "r²SCAN": 13}, "largest_force_ev_per_angstrom": 0.011, "relaxed_positions_of_atoms_that_moved_over_0.15_angstrom": {"O1": [7.13, 2.31, 7.59], "O4": [5.26, 6.76, 0.63], "O8": [9.3, 0.75, 7.05], "O9": [10.78, 5.18, 5.73], "O14": [2.2, 10.37, 0.31], "O16": [2.06, 1.43, 7.0], "O17": [3.07, 10.93, 6.37], "O19": [10.2, 3.99, 7.97], "O24": [7.32, 1.08, 5.25], "O28": [10.51, 0.23, 4.81], "O29": [2.26, 1.83, 2.25], "O42": [2.99, 7.93, 0.67], "O50": [0.68, 3.7, 7.35], "O55": [3.25, 1.05, 4.7], "O56": [0.46, 8.41, 10.23], "O59": [1.11, 1.69, -0.18], "O61": [8.07, 10.58, 5.07], "O67": [0.02, 10.94, 9.92], "O69": [0.8, 11.47, 5.04], "Si73": [2.49, 0.28, 5.91], "Si82": [1.13, 9.87, 10.37], "Si85": [8.11, 1.89, 6.41], "Si96": [2.44, 2.1, 0.65], "Si97": [-0.26, 3.57, 8.66], "Si99": [1.49, 2.79, 6.3], "Si100": [9.56, 4.48, 6.55], "Si103": [-0.43, 0.54, 10.52], "P108": [11.18, 1.01, 7.84]}}, {"charge": "0", "unpaired_electrons": 1, "carriers": "on or beside the defect", "lowest_of_the_charges_tried_at_fermi_levels": "above 2.22 eV and below 5.03 eV", "formation_energy_in_r2scan_ev": 6.59, "bonds_of_the_added_P": "Si at 2.17, Si at 2.19 Å", "atoms_with_most_spin": [{"atom": "P108", "spin": 0.79}], "unpaired_electrons_tried_in_either_method": [1], "starts": {"HSE06": 1, "r²SCAN": 11}, "largest_force_ev_per_angstrom": 0.02, "relaxed_positions_of_atoms_that_moved_over_0.15_angstrom": {"O4": [5.29, 6.71, 0.64], "O5": [3.97, 9.74, 2.25], "O7": [4.65, 0.79, 2.56], "O10": [4.36, 3.14, 3.39], "O14": [2.23, 10.32, 0.37], "O16": [2.14, 1.43, 7.01], "O17": [3.11, 10.89, 6.39], "O19": [10.27, 3.9, 7.93], "O20": [8.07, 3.66, 0.01], "O22": [8.17, 1.05, -0.38], "O40": [9.58, -0.37, 1.42], "O42": [3.02, 7.88, 0.68], "O50": [0.76, 3.72, 7.38], "O52": [2.8, 3.63, 5.82], "O56": [0.51, 8.41, 10.23], "O64": [1.39, 8.93, 2.45], "O67": [0.1, 10.98, 10.08], "O69": [0.86, 11.46, 5.07], "Si76": [2.66, 9.22, 1.48], "Si82": [1.18, 9.87, 10.43], "Si97": [-0.17, 3.51, 8.71], "Si99": [1.53, 2.79, 6.32], "Si103": [-0.33, 0.61, 10.63], "P108": [11.41, 1.03, 8.06]}}, {"charge": "−1", "unpaired_electrons": 0, "lowest_of_the_charges_tried_at_fermi_levels": "above 5.03 eV", "formation_energy_in_r2scan_ev": 10.75, "correction_included_in_hse06_ev": 0.32, "bonds_of_the_added_P": "Si at 2.09, Si at 2.11 Å", "unpaired_electrons_tried_in_either_method": [0], "starts": {"HSE06": 1, "r²SCAN": 6}, "largest_force_ev_per_angstrom": 0.025, "relaxed_positions_of_atoms_that_moved_over_0.15_angstrom": {"O4": [5.28, 6.73, 0.61], "O8": [8.76, 0.59, 6.85], "O9": [10.77, 5.15, 5.7], "O10": [4.32, 3.14, 3.4], "O11": [0.61, 2.28, 5.13], "O14": [2.24, 10.32, 0.36], "O16": [2.27, 1.48, 6.99], "O19": [10.28, 3.95, 7.93], "O20": [8.08, 3.67, -0.01], "O21": [11.42, 9.89, 0.54], "O22": [8.19, 1.05, -0.37], "O28": [10.53, 0.25, 4.91], "O33": [10.14, 0.14, 10.78], "O40": [9.59, -0.35, 1.45], "O42": [3.01, 7.88, 0.71], "O48": [5.98, 2.3, 9.77], "O50": [0.76, 3.78, 7.4], "O52": [2.78, 3.67, 5.83], "O56": [0.53, 8.39, 10.23], "O64": [1.4, 8.95, 2.47], "O67": [0.0, 10.93, 10.12], "O68": [-0.09, 0.47, 3.22], "O69": [0.85, 11.47, 5.14], "Si73": [2.56, 0.28, 5.95], "Si76": [2.66, 9.24, 1.48], "Si82": [1.14, 9.89, 10.42], "Si86": [10.64, 10.73, 1.73], "Si97": [-0.2, 3.43, 8.72], "Si98": [0.07, 0.77, 4.8], "Si99": [1.53, 2.8, 6.39], "P108": [11.49, 1.02, 8.01]}}], "notes_on_the_results": {"warnings": ["HSE06 often shares a hole between two O in silica, as at five of our six sites of Al there, where spin resonance finds it on one."]}}